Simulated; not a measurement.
{"material": "amorphous SiO₂/largely crystalline HfO₂ with an oxide layer of 50% Ce and 50% Te", "family": "dipole layers between amorphous silica and largely crystalline hafnia", "design": {"dopant": "Ce", "codopant": "Te", "share": 50}, "added_cations_1e14_per_cm2": {"Ce": 3.63, "Te": 3.63}, "method": "Learned potentials made this structure. NEP89 quenched the two films, and PET-MAD relaxed them, and then, with every mass set to 25 u, melted the middle of the stack at 5000 K, held it at 3200 K for 4.5 ps, cooled it to 1400 K in 9 ps and then to 100 K, and relaxed it. r²SCAN at 500 eV (PAW, Γ point, dipole correction) then relaxed it for up to 12 steps, towards 0.12 eV/Å. Atoms tagged 0 stayed where the potentials put them, and those tagged 2 moved as one body. The undoped stacks' and crystalline oxides' values were calculated beforehand in the DFT code, with the same PAW files. A threshold shift is the vacuum step of a blank, which is the same stack with a layer of HfO₂, less this stack's.", "check_against_measurements": "This method missed its check: for six elements, differences between mean shifts were 0.32 V off, where 0.25 was allowed and predicting no change gives 0.44. That supports a large change's direction, and not its size. The other quantities are unchecked. No measured shift was compared for Ce. No measured shift was compared for Te.", "limits": "There is no silicon channel, gate metal or fixed charge, and the layer was put at the interface by hand. The potentials have no explicit long-range electrostatics. PET-MAD's energies favour large dipoles more than r²SCAN's do, so it probably exaggerates differences between layers. The slab's free faces can set its gap. The melt's height is fixed by an assumed volume for each oxide, which the added thickness mostly repeats.", "note": "This is one small glass. Its step scatters from glass to glass by 0.6 to 1.2 V, depending on the layer, so only the mean of many is a prediction. A state's shares are as the DFT code divides it among the atoms, and another division would give other shares.", "zero_of_the_shifts": "The blank only adds HfO₂ to HfO₂, which should shift nothing, yet its vacuum step lies 0.26 ± 0.05 V from that of the stack with no layer, for an unknown cause. So the zero of these shifts is unsure by about that much, and those from the blank were mostly more negative than the measured ones.", "threshold_shift_of_all_cells_V": {"mean": -0.607, "standard_error": 0.07, "cells": 121, "mean_from_the_stack_with_no_layer": -0.352}, "r2SCAN": {"vacuum_step_hafnia_less_silica_eV": -0.143, "slab_gap_eV": 1.206, "highest_filled_state_shares": {"O": 0.95, "Si": 0.0, "Hf": 0.04, "Te": 0.0, "Ce": 0.0}, "lowest_empty_state_shares": {"O": 0.04, "Si": 0.0, "Hf": 0.0, "Te": 0.0, "Ce": 0.96}, "threshold_shift_V": -1.449, "largest_force_left_eV_per_angstrom": 0.083, "dopants": {"Ce": {"effective_coordination_number": 4.71, "oxygen_bond_angstrom": 2.215, "share_of_its_oxygens_on_Si": 0.36, "share_of_its_oxygens_on_Hf": 0.77}, "Te": {"effective_coordination_number": 3.35, "oxygen_bond_angstrom": 1.937, "share_of_its_oxygens_on_Si": 0.29, "share_of_its_oxygens_on_Hf": 0.64}}, "Si_O_Si_bridges": 42, "oxygens_on_one_Si": 12, "O_O_bonds": 0}, "structure_from_the_learned_potentials": {"cell_angstrom": [10.5, 10.5, 30.0], "elements": "O O O Si O O Si O O Si Si Si O O Si Si O Si O Si O Si Si Si O O Si O Si O O O Si Si O O Si O O Si O O Si O O O O O O O O O O Si O Si Si O O Si O O O O O O O O Si O O O O O O O Hf Hf Hf Hf Hf Hf O Hf O Hf O O O O Hf O Hf O O O Hf O O Hf O O O O O O Hf Hf O O O O Hf Hf O O O O O O O O O O Hf O O O O O Hf Hf Hf Hf O Hf O Hf O O O O O Hf Te O Ce O O O Ce O O O O O O O Te Te Ce O Te Ce O O O O", "tags": "100100001000001110111101111100100010100001000010111100110001100001110101211222212111111212221122221122111111212121212111212221212211222212121221111111111111111111111111", "positions_angstrom": [[2.741, 9.325, 12.605], [1.394, 6.51, 7.529], [8.62, 4.161, 5.272], [10.164, 5.637, 13.327], [8.257, 10.079, 8.811], [5.277, 7.773, 5.743], [3.845, 8.242, 6.311], [9.301, 0.424, 6.71], [5.336, 8.174, 10.332], [4.896, 7.31, 9.022], [1.675, 0.043, 8.897], [8.517, 4.153, 8.4], [9.757, 8.275, 7.443], [2.667, 0.768, 7.86], [8.307, 0.019, 10.363], [6.861, 1.746, 10.976], [2.52, 2.095, 17.196], [6.628, 7.547, 6.597], [4.228, 5.955, 9.676], [2.276, 0.294, 12.012], [4.075, 2.155, 10.042], [8.274, 8.668, 17.712], [4.367, 3.67, 6.314], [6.486, 7.525, 11.326], [9.456, 9.696, 11.128], [9.553, 6.396, 14.663], [9.063, 6.378, 10.408], [0.228, 8.6, 13.071], [2.022, 5.938, 6.146], [6.277, 7.185, 8.164], [6.703, 0.109, 10.795], [3.202, 4.806, 6.18], [3.911, 0.792, 6.85], [8.727, 9.536, 7.361], [6.53, 2.59, 9.614], [3.847, 7.892, 7.915], [10.025, 10.006, 12.647], [3.892, 2.138, 5.892], [4.679, 3.568, 7.904], [0.535, 7.675, 8.25], [0.061, 2.708, 6.44], [0.994, 3.594, 18.955], [7.195, 4.681, 5.942], [7.486, 8.92, 6.53], [1.434, 8.998, 8.493], [0.747, 5.16, 5.43], [8.954, 0.197, 13.586], [3.81, 9.864, 6.069], [10.363, 6.995, 9.603], [5.072, 2.715, 15.979], [9.432, 6.184, 11.962], [0.767, 0.636, 12.535], [7.202, 4.192, 7.48], [10.064, 4.243, 6.091], [7.824, 7.415, 10.402], [4.344, 5.686, 11.3], [5.148, 2.332, 8.832], [7.341, 6.294, 5.881], [0.371, 0.977, 8.696], [4.23, 2.574, 11.598], [2.203, 0.086, 10.407], [2.702, 7.331, 5.557], [9.688, 4.899, 7.543], [8.979, 2.593, 8.516], [5.714, 4.137, 5.464], [10.074, 4.045, 13.324], [3.936, 4.164, 11.735], [8.517, 4.968, 9.792], [9.943, 1.676, 7.565], [5.427, 3.139, 18.484], [5.21, 1.019, 7.846], [3.24, 1.559, 12.403], [10.067, 0.925, 24.728], [9.983, 9.994, 21.092], [4.978, 10.422, 18.939], [1.318, 3.318, 22.712], [3.071, 4.736, 23.194], [1.318, 2.073, 24.3], [8.324, 7.318, 24.303], [8.276, 0.312, 20.335], [6.57, 4.737, 23.193], [8.368, 3.474, 20.608], [1.823, 6.567, 19.797], [3.794, 6.174, 19.413], [6.95, 1.974, 20.511], [1.503, 0.11, 17.042], [9.055, 7.255, 18.108], [8.329, 8.567, 22.721], [3.375, 4.789, 18.016], [1.32, 5.846, 22.913], [10.071, 9.982, 23.206], [1.322, 8.568, 22.72], [10.484, 5.656, 19.464], [6.729, 8.29, 18.098], [10.074, 8.614, 24.683], [3.069, 8.616, 24.676], [8.319, 2.071, 24.298], [3.068, 3.368, 24.669], [3.455, 2.042, 19.828], [10.453, 7.321, 16.414], [10.068, 3.367, 24.674], [4.819, 0.598, 22.91], [0.556, 5.677, 17.407], [9.585, 1.942, 20.109], [5.744, 8.628, 15.421], [1.194, 0.586, 19.025], [5.096, 4.652, 16.887], [1.736, 3.971, 17.004], [4.821, 5.85, 22.905], [8.518, 4.866, 19.144], [6.567, 3.367, 24.664], [3.707, 4.7, 20.828], [3.068, 9.984, 23.202], [4.364, 1.518, 17.87], [3.074, 6.173, 24.722], [3.426, 10.226, 16.727], [8.322, 0.594, 22.914], [9.934, 7.285, 20.455], [1.239, 6.162, 13.085], [2.968, 9.739, 21.102], [3.069, 0.928, 24.725], [5.793, 2.298, 12.083], [1.317, 0.596, 22.915], [4.817, 3.324, 22.71], [6.569, 9.985, 23.202], [6.601, 4.589, 21.023], [6.571, 6.174, 24.721], [5.734, 5.73, 18.472], [8.325, 3.318, 22.712], [8.322, 5.847, 22.91], [4.773, 9.144, 20.52], [5.012, 3.188, 20.525], [4.818, 2.074, 24.294], [4.822, 7.32, 24.3], [10.07, 6.172, 24.726], [10.071, 4.733, 23.198], [5.366, 7.159, 20.566], [1.321, 7.319, 24.304], [6.661, 9.792, 21.054], [6.572, 8.616, 24.674], [1.708, 7.429, 15.418], [4.82, 8.572, 22.718], [6.567, 0.927, 24.722], [4.912, 8.964, 17.279], [1.286, 2.116, 20.157], [3.448, 6.774, 12.101], [9.934, 2.126, 14.428], [7.831, 2.249, 15.395], [8.49, 1.609, 10.964], [8.666, 8.609, 16.123], [7.226, 6.562, 19.777], [3.808, 8.211, 18.948], [6.006, 0.467, 16.803], [6.822, 8.206, 12.724], [0.334, 3.335, 15.829], [10.093, 4.516, 21.111], [3.161, 4.839, 15.539], [0.506, 0.606, 15.491], [1.682, 7.718, 11.986], [3.375, 6.685, 15.046], [7.169, 7.395, 14.697], [0.761, 8.811, 17.574], [6.219, 1.384, 15.154], [1.046, 8.682, 20.272], [5.896, 6.006, 11.69], [8.596, 10.002, 18.557], [4.066, 7.059, 16.762], [6.125, 5.667, 15.478]]}, "structure_after_r2SCAN": {"cell_angstrom": [10.5, 10.5, 30.0], "elements": "O O O Si O O Si O O Si Si Si O O Si Si O Si O Si O Si Si Si O O Si O Si O O O Si Si O O Si O O Si O O Si O O O O O O O O O O Si O Si Si O O Si O O O O O O O O Si O O O O O O O Hf Hf Hf Hf Hf Hf O Hf O Hf O O O O Hf O Hf O O O Hf O O Hf O O O O O O Hf Hf O O O O Hf Hf O O O O O O O O O O Hf O O O O O Hf Hf Hf Hf O Hf O Hf O O O O O Hf Te O Ce O O O Ce O O O O O O O Te Te Ce O Te Ce O O O O", "tags": "100100001000001110111101111100100010100001000010111100110001100001110101211222212111111212221122221122111111212121212111212221212211222212121221111111111111111111111111", "positions_angstrom": [[2.868, 9.36, 12.602], [1.394, 6.51, 7.529], [8.62, 4.161, 5.272], [10.358, 5.55, 13.174], [8.257, 10.079, 8.811], [5.277, 7.773, 5.743], [3.845, 8.242, 6.311], [9.301, 0.424, 6.71], [5.357, 8.178, 10.32], [4.896, 7.31, 9.022], [1.675, 0.043, 8.897], [8.517, 4.153, 8.4], [9.757, 8.275, 7.443], [2.667, 0.768, 7.86], [8.321, -0.003, 10.377], [6.878, 1.729, 10.952], [3.321, 2.124, 17.035], [6.628, 7.547, 6.597], [4.208, 5.97, 9.679], [2.374, 0.29, 11.988], [4.091, 2.177, 10.05], [9.069, 8.704, 17.533], [4.367, 3.67, 6.314], [6.535, 7.522, 11.284], [9.464, 9.688, 11.167], [10.03, 6.298, 14.597], [9.078, 6.373, 10.418], [0.36, 8.566, 13.007], [2.022, 5.938, 6.146], [6.277, 7.185, 8.164], [6.709, 0.094, 10.78], [3.202, 4.806, 6.18], [3.911, 0.792, 6.85], [8.727, 9.536, 7.361], [6.542, 2.577, 9.593], [3.847, 7.892, 7.915], [10.124, 9.992, 12.655], [3.892, 2.138, 5.892], [4.679, 3.568, 7.904], [0.535, 7.675, 8.25], [0.061, 2.708, 6.44], [1.908, 3.559, 18.798], [7.195, 4.681, 5.942], [7.486, 8.92, 6.53], [1.434, 8.998, 8.493], [0.747, 5.16, 5.43], [9.156, 0.164, 13.704], [3.81, 9.864, 6.069], [10.391, 6.988, 9.622], [5.826, 2.652, 15.842], [9.335, 6.165, 12.014], [0.85, 0.624, 12.474], [7.202, 4.192, 7.48], [10.064, 4.243, 6.091], [7.861, 7.427, 10.336], [4.406, 5.691, 11.293], [5.148, 2.332, 8.832], [7.341, 6.294, 5.881], [0.371, 0.977, 8.696], [4.279, 2.598, 11.605], [2.253, 0.077, 10.386], [2.702, 7.331, 5.557], [9.688, 4.899, 7.543], [8.979, 2.593, 8.516], [5.714, 4.137, 5.464], [10.248, 3.962, 13.165], [3.991, 4.184, 11.748], [8.538, 4.959, 9.795], [9.943, 1.676, 7.565], [6.324, 3.112, 18.354], [5.21, 1.019, 7.846], [3.276, 1.589, 12.398], [11.069, 0.902, 24.613], [10.987, 9.985, 20.961], [5.807, 10.432, 18.84], [2.32, 3.295, 22.597], [4.072, 4.712, 23.079], [2.319, 2.05, 24.185], [9.325, 7.294, 24.188], [9.254, 0.286, 20.223], [7.571, 4.713, 23.078], [9.33, 3.468, 20.502], [2.794, 6.53, 19.72], [4.758, 6.134, 19.283], [7.932, 1.952, 20.386], [2.308, 0.133, 16.877], [9.829, 7.276, 17.899], [9.331, 8.544, 22.606], [4.261, 4.798, 17.84], [2.321, 5.823, 22.798], [11.072, 9.958, 23.091], [2.323, 8.544, 22.605], [11.5, 5.601, 19.357], [7.537, 8.347, 17.979], [11.075, 8.59, 24.568], [4.071, 8.592, 24.561], [9.321, 2.047, 24.183], [4.069, 3.345, 24.554], [4.356, 2.059, 19.702], [11.218, 7.275, 16.215], [11.07, 3.343, 24.559], [5.82, 0.574, 22.794], [1.415, 5.696, 17.284], [10.548, 1.934, 19.944], [6.5, 8.649, 15.355], [2.113, 0.537, 18.876], [5.952, 4.569, 16.724], [2.594, 3.997, 16.804], [5.822, 5.827, 22.79], [9.507, 4.86, 19.022], [7.568, 3.344, 24.549], [4.718, 4.677, 20.676], [4.069, 9.96, 23.087], [5.163, 1.525, 17.773], [4.076, 6.15, 24.607], [4.241, 10.283, 16.626], [9.323, 0.57, 22.799], [10.89, 7.279, 20.22], [1.33, 6.054, 12.646], [3.952, 9.713, 20.997], [4.07, 0.904, 24.61], [5.84, 2.303, 12.067], [2.318, 0.572, 22.8], [5.818, 3.3, 22.595], [7.57, 9.961, 23.087], [7.577, 4.562, 20.882], [7.572, 6.15, 24.606], [6.627, 5.737, 18.246], [9.326, 3.295, 22.597], [9.323, 5.823, 22.795], [5.758, 9.121, 20.41], [5.991, 3.137, 20.41], [5.819, 2.05, 24.179], [5.824, 7.296, 24.185], [11.071, 6.148, 24.611], [11.072, 4.71, 23.083], [6.354, 7.126, 20.405], [2.322, 7.295, 24.189], [7.648, 9.77, 20.92], [7.573, 8.592, 24.559], [2.349, 7.147, 14.957], [5.822, 8.549, 22.603], [7.568, 0.904, 24.607], [5.686, 8.981, 17.194], [2.185, 2.081, 20.01], [3.597, 6.824, 12.141], [10.55, 2.174, 14.421], [8.541, 2.338, 15.46], [8.504, 1.589, 10.955], [9.432, 8.64, 15.943], [8.186, 6.528, 19.542], [4.704, 8.183, 18.898], [6.842, 0.442, 16.699], [6.917, 8.19, 12.663], [1.243, 3.488, 15.495], [11.076, 4.482, 20.988], [4.043, 4.864, 15.386], [1.215, 0.676, 15.387], [1.856, 7.746, 11.908], [4.177, 6.713, 14.89], [7.865, 7.463, 14.515], [1.631, 8.774, 17.198], [7.032, 1.35, 15.068], [2.053, 8.646, 20.209], [5.976, 5.982, 11.598], [9.497, 9.98, 18.429], [4.582, 7.27, 16.621], [6.817, 5.746, 15.349]]}, "run_times": ["melt and quench of 2 cells with the learned potential PET-MAD, 64 runs (168 atoms): 3,313 to 7,117 s each on 4 vCPUs (AMD EPYC).", "r²SCAN relaxation, 127 runs (168 atoms): 425 to 18,325 s each on 16 vCPUs (AMD EPYC, Intel Xeon).", "HSE06 single point, 4 runs (168 atoms): 764 to 3,109 s each on 16 vCPUs (AMD EPYC, Intel Xeon)."]}